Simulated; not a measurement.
{"material": "amorphous SiO₂/largely crystalline HfO₂ with an oxide layer of Ti, at 3.6×10¹⁴ cations/cm²", "family": "thinner and thicker dipole layers between amorphous silica and largely crystalline hafnia", "design": {"dopant": "Ti", "codopant": null, "share": 50, "cations": 4}, "added_cations_1e14_per_cm2": {"Ti": 3.63}, "method": "Learned potentials made this structure. NEP89 quenched the two films, and PET-MAD relaxed them, and then, with every mass set to 25 u, melted the middle of the stack at 5000 K, held it at 3200 K for 4.5 ps, cooled it to 1400 K in 9 ps and then to 100 K, and relaxed it. r²SCAN at 500 eV (PAW, Γ point, dipole correction) then relaxed it for up to 12 steps, towards 0.12 eV/Å. Atoms tagged 0 stayed where the potentials put them, and those tagged 2 moved as one body. The undoped stacks' and crystalline oxides' values were calculated beforehand in the DFT code, with the same PAW files. A threshold shift is the vacuum step of a blank, which is the same stack with a layer of HfO₂, less this stack's. The blank's layer has as many cations as this one. What HSE06 adds to the blank is taken from a blank with eight. No cell was tested for whether bonds still join the silica to the hafnia.", "check_against_measurements": "At this dose the method failed its check. With La, Al and Y, mean shifts from the blank were 0.165 V off, where predicting no shift gives 0.166, though the three came out in the measured order. From the stack with no layer, which wasn't the check's zero, they were 0.05 V off. The measured values were interpolated or scaled from other doses, and the other elements and quantities are unchecked at this one. Measured with Ti alone, in other stacks: about +0.25 V for 1 nm of its oxide (Maeng et al., Applied Physics Letters 96, 082905, 2010).", "limits": "There is no silicon channel, gate metal or fixed charge, and the layer was put at the interface by hand. The potentials have no explicit long-range electrostatics. PET-MAD's energies favour large dipoles more than r²SCAN's do, so it probably exaggerates differences between layers. The slab's free faces can set its gap. The melt's height is fixed by an assumed volume for each oxide, which the added thickness mostly repeats.", "note": "This is one small glass. Its step scatters from glass to glass by 0.6 to 1.2 V, depending on the layer, so only the mean of many is a prediction. A state's shares are as the DFT code divides it among the atoms, and another division would give other shares.", "zero_of_the_shifts": "The blank only adds HfO₂ to HfO₂, which should shift nothing, yet its vacuum step lies 0.21 ± 0.05 V from that of the stack with no layer, for an unknown cause. So the zero of these shifts is unsure by about that much, and those from the blank were mostly more negative than the measured ones. This layer's mean shift is negative from the blank and positive from the stack with no layer, so the calculation doesn't show which way it moves a threshold.", "threshold_shift_of_all_cells_V": {"mean": -0.083, "standard_error": 0.065, "cells": 126, "mean_from_the_stack_with_no_layer": 0.122}, "r2SCAN": {"vacuum_step_hafnia_less_silica_eV": -0.368, "slab_gap_eV": 2.888, "highest_filled_state_shares": {"O": 0.96, "Si": 0.0, "Hf": 0.04, "Ti": 0.0}, "lowest_empty_state_shares": {"O": 0.22, "Si": 0.01, "Hf": 0.03, "Ti": 0.74}, "threshold_shift_V": -0.439, "largest_force_left_eV_per_angstrom": 0.039, "dopants": {"Ti": {"effective_coordination_number": 4.37, "oxygen_bond_angstrom": 1.864, "share_of_its_oxygens_on_Si": 0.43, "share_of_its_oxygens_on_Hf": 0.57}}, "Si_O_Si_bridges": 42, "oxygens_on_one_Si": 12, "O_O_bonds": 0}, "HSE06_on_that_structure": {"vacuum_step_hafnia_less_silica_eV": -0.408, "slab_gap_eV": 4.117}, "structure_from_the_learned_potentials": {"cell_angstrom": [10.5, 10.5, 28.0], "elements": "O Si Si O O Si Si O O Si O O Si O O O O O Si O O O O O O O O O Si O O Si O O O Si Si O O O Si O O O Si O O Si O O Si Si Si O Si O O O O Si O O Si Si Si O Si Si O O O O Hf Hf O Hf Hf O O O Hf Hf O O O O O O O O O O Hf O O O Hf Hf Hf O O O O O O Hf O Hf O O O O O O O O O Hf Hf Hf O O O Hf O O O Hf O O Hf Hf Hf O O Hf O O Hf O O Hf O Hf O O Ti Ti O Ti O O O O O Ti", "tags": "100010111110100100110000101010101110111100001000010111000110101000100110121112112212122212122221121221112221121211222221211111121211212222111122111111111111", "positions_angstrom": [[10.144, 0.05, 10.122], [2.773, 7.508, 6.205], [5.548, 6.995, 7.01], [3.584, 1.217, 7.95], [1.975, 8.149, 12.31], [3.217, 6.475, 8.716], [0.016, 4.825, 10.657], [2.384, 1.419, 10.335], [4.589, 0.022, 9.916], [5.57, 6.829, 11.182], [8.398, 2.491, 9.252], [2.497, 7.604, 7.805], [5.936, 9.863, 10.503], [8.548, 8.969, 6.048], [0.393, 4.509, 6.784], [5.929, 6.175, 16.441], [6.854, 7.806, 7.522], [10.115, 5.268, 9.147], [3.774, 1.353, 9.536], [4.487, 7.07, 12.346], [9.142, 8.653, 8.618], [6.147, 5.694, 6.248], [2.276, 0.732, 5.818], [8.913, 0.657, 7.585], [1.052, 3.611, 10.802], [10.33, 0.14, 5.44], [0.666, 1.405, 12.208], [8.212, 4.478, 7.491], [8.974, 9.92, 14.249], [4.796, 1.503, 5.668], [9.084, 4.247, 11.343], [2.027, 4.667, 6.738], [2.828, 6.722, 10.245], [9.468, 9.943, 12.69], [4.5, 2.73, 10.004], [0.05, 9.358, 9.038], [5.486, 3.96, 9.776], [1.482, 9.984, 16.076], [5.793, 8.242, 10.351], [0.162, 3.607, 14.87], [6.69, 4.342, 6.948], [7.545, 0.778, 5.324], [4.416, 7.71, 6.053], [2.776, 3.269, 6.328], [9.895, 0.587, 11.64], [5.593, 3.934, 8.091], [2.401, 5.958, 5.77], [9.656, 5.201, 7.6], [9.346, 6.672, 6.989], [8.645, 1.671, 11.685], [8.824, 0.057, 6.053], [1.82, 2.348, 11.553], [1.533, 7.355, 11.006], [0.846, 8.3, 9.92], [1.202, 10.078, 6.145], [2.55, 5.073, 8.226], [4.798, 6.534, 8.37], [0.509, 6.143, 11.426], [5.107, 5.38, 10.432], [6.364, 1.635, 6.081], [6.744, 3.543, 10.879], [6.475, 1.238, 7.663], [8.256, 2.926, 10.785], [3.366, 1.736, 6.435], [7.773, 1.135, 8.647], [0.888, 9.844, 7.736], [1.106, 4.802, 15.365], [8.456, 7.984, 7.313], [6.737, 3.186, 5.836], [2.92, 2.816, 12.616], [7.232, 0.077, 9.77], [1.851, 8.677, 5.552], [9.169, 2.606, 15.68], [4.589, 2.187, 22.25], [9.766, 2.615, 17.688], [6.611, 4.43, 15.709], [6.722, 7.689, 15.369], [2.838, 1.039, 22.674], [5.103, 1.367, 14.46], [9.694, 8.67, 14.988], [2.836, 10.105, 21.147], [6.341, 10.103, 21.145], [5.184, 8.431, 14.448], [4.588, 3.44, 20.668], [4.708, 3.958, 16.352], [6.341, 8.73, 22.615], [9.839, 8.729, 22.626], [8.099, 8.692, 20.663], [4.194, 10.101, 16.698], [2.836, 6.291, 22.675], [2.515, 7.699, 14.934], [4.589, 0.716, 20.859], [9.836, 4.849, 21.151], [8.088, 5.968, 20.855], [6.339, 1.038, 22.673], [2.871, 9.73, 19.028], [10.06, 6.126, 17.495], [4.588, 7.438, 22.247], [4.587, 5.215, 18.0], [1.08, 8.692, 20.663], [8.091, 3.442, 20.666], [9.777, 10.08, 18.876], [8.731, 7.21, 18.38], [3.533, 10.017, 13.702], [1.087, 0.719, 20.858], [2.835, 4.851, 21.153], [4.587, 5.965, 20.86], [1.169, 10.1, 18.116], [6.328, 9.898, 19.106], [6.34, 3.48, 22.621], [1.159, 4.68, 17.018], [8.09, 0.719, 20.855], [7.374, 9.61, 14.366], [1.644, 1.501, 18.153], [1.087, 3.44, 20.671], [2.834, 8.731, 22.615], [6.338, 6.29, 22.674], [8.09, 2.186, 22.249], [6.338, 4.852, 21.15], [7.29, 4.86, 12.902], [4.589, 8.69, 20.663], [4.245, 7.152, 18.132], [0.703, 7.928, 17.4], [3.814, 3.274, 14.374], [6.338, 4.681, 18.895], [2.722, 1.995, 15.473], [0.275, 6.254, 15.421], [8.09, 7.438, 22.246], [9.954, 4.745, 19.037], [9.834, 3.478, 22.625], [8.151, 3.708, 18.441], [8.09, 9.005, 18.574], [1.085, 7.439, 22.248], [2.887, 4.504, 18.943], [9.835, 6.286, 22.676], [9.838, 10.1, 21.149], [9.838, 1.035, 22.676], [1.086, 5.966, 20.86], [4.642, 9.032, 18.345], [7.547, 6.077, 14.417], [5.987, 10.288, 12.065], [1.173, 3.328, 18.547], [2.838, 3.48, 22.626], [1.087, 2.185, 22.253], [7.024, 6.427, 11.73], [5.584, 4.312, 13.79], [3.127, 0.289, 15.437], [5.58, 10.288, 13.814], [8.519, 4.97, 16.82], [3.441, 8.139, 13.458], [7.974, 3.49, 14.3], [7.317, 2.805, 16.833], [2.534, 4.797, 14.668], [9.307, 0.791, 15.013], [6.87, 8.734, 17.014], [0.882, 8.13, 15.598]]}, "structure_after_r2SCAN": {"cell_angstrom": [10.5, 10.5, 28.0], "elements": "O Si Si O O Si Si O O Si O O Si O O O O O Si O O O O O O O O O Si O O Si O O O Si Si O O O Si O O O Si O O Si O O Si Si Si O Si O O O O Si O O Si Si Si O Si Si O O O O Hf Hf O Hf Hf O O O Hf Hf O O O O O O O O O O Hf O O O Hf Hf Hf O O O O O O Hf O Hf O O O O O O O O O Hf Hf Hf O O O Hf O O O Hf O O Hf Hf Hf O O Hf O O Hf O O Hf O Hf O O Ti Ti O Ti O O O O O Ti", "tags": "100010111110100100110000101010101110111100001000010111000110101000100110121112112212122212122221121221112221121211222221211111121211212222111122111111111111", "positions_angstrom": [[10.18, 0.094, 10.073], [2.773, 7.508, 6.205], [5.548, 6.995, 7.01], [3.584, 1.217, 7.95], [2.053, 8.142, 12.332], [3.217, 6.475, 8.716], [0.079, 4.828, 10.641], [2.435, 1.412, 10.332], [4.614, -0.038, 9.885], [5.653, 6.79, 11.148], [8.433, 2.484, 9.226], [2.497, 7.604, 7.805], [5.971, 9.816, 10.471], [8.548, 8.969, 6.048], [0.393, 4.509, 6.784], [6.138, 6.119, 16.385], [6.854, 7.806, 7.522], [10.115, 5.268, 9.147], [3.819, 1.314, 9.533], [4.578, 7.041, 12.313], [9.142, 8.653, 8.618], [6.147, 5.694, 6.248], [2.276, 0.732, 5.818], [8.913, 0.657, 7.585], [1.157, 3.65, 10.773], [10.33, 0.14, 5.44], [0.705, 1.459, 12.172], [8.212, 4.478, 7.491], [9.134, 9.871, 14.183], [4.796, 1.503, 5.668], [9.164, 4.207, 11.321], [2.027, 4.667, 6.738], [2.833, 6.72, 10.242], [9.594, 9.912, 12.616], [4.596, 2.66, 10.002], [0.05, 9.358, 9.038], [5.527, 3.93, 9.778], [1.681, 9.934, 16.039], [5.858, 8.2, 10.303], [0.369, 3.566, 14.78], [6.69, 4.342, 6.948], [7.545, 0.778, 5.324], [4.416, 7.71, 6.053], [2.776, 3.269, 6.328], [9.962, 0.604, 11.603], [5.593, 3.934, 8.091], [2.401, 5.958, 5.77], [9.656, 5.201, 7.6], [9.346, 6.672, 6.989], [8.675, 1.646, 11.657], [8.824, 0.057, 6.053], [1.896, 2.371, 11.538], [1.562, 7.374, 11.028], [0.854, 8.323, 9.949], [1.202, 10.078, 6.145], [2.55, 5.073, 8.226], [4.798, 6.534, 8.37], [0.531, 6.154, 11.423], [5.14, 5.352, 10.415], [6.364, 1.635, 6.081], [6.807, 3.54, 10.85], [6.475, 1.238, 7.663], [8.303, 2.906, 10.762], [3.366, 1.736, 6.435], [7.773, 1.135, 8.647], [0.888, 9.844, 7.736], [1.306, 4.762, 15.287], [8.456, 7.984, 7.313], [6.737, 3.186, 5.836], [3.022, 2.794, 12.588], [7.254, 0.06, 9.749], [1.851, 8.677, 5.552], [9.38, 2.567, 15.609], [4.83, 2.11, 22.168], [9.992, 2.548, 17.601], [6.815, 4.36, 15.672], [6.88, 7.64, 15.312], [3.079, 0.962, 22.592], [5.29, 1.368, 14.372], [9.892, 8.64, 14.913], [3.076, 10.028, 21.065], [6.582, 10.026, 21.063], [5.335, 8.388, 14.399], [4.829, 3.363, 20.586], [4.907, 3.908, 16.3], [6.582, 8.653, 22.533], [10.08, 8.652, 22.544], [8.34, 8.615, 20.582], [4.445, 10.091, 16.618], [3.077, 6.214, 22.594], [2.724, 7.625, 14.932], [4.83, 0.638, 20.778], [10.077, 4.772, 21.069], [8.329, 5.891, 20.774], [6.58, 0.961, 22.591], [3.111, 9.681, 18.948], [10.254, 6.05, 17.41], [4.829, 7.361, 22.165], [4.813, 5.177, 17.95], [1.321, 8.615, 20.582], [8.332, 3.365, 20.585], [9.998, 10.013, 18.804], [8.914, 7.125, 18.273], [3.675, 10.002, 13.697], [1.328, 0.642, 20.776], [3.076, 4.774, 21.072], [4.828, 5.888, 20.779], [1.387, 10.026, 18.076], [6.571, 9.836, 19.023], [6.581, 3.403, 22.54], [1.375, 4.616, 16.931], [8.331, 0.642, 20.773], [7.539, 9.548, 14.281], [1.854, 1.431, 18.088], [1.328, 3.364, 20.589], [3.075, 8.654, 22.533], [6.579, 6.213, 22.592], [8.331, 2.108, 22.167], [6.579, 4.775, 21.068], [7.475, 4.859, 12.877], [4.83, 8.613, 20.582], [4.481, 7.12, 18.07], [0.886, 7.877, 17.333], [4.004, 3.252, 14.325], [6.575, 4.615, 18.81], [2.926, 1.988, 15.447], [0.465, 6.205, 15.345], [8.331, 7.361, 22.164], [10.172, 4.676, 18.953], [10.075, 3.401, 22.543], [8.374, 3.617, 18.378], [8.324, 8.934, 18.497], [1.326, 7.362, 22.166], [3.112, 4.446, 18.862], [10.076, 6.209, 22.594], [10.079, 10.023, 21.067], [10.079, 0.958, 22.594], [1.327, 5.889, 20.778], [4.876, 8.998, 18.285], [7.766, 6.074, 14.358], [6.051, 10.22, 12.03], [1.407, 3.266, 18.468], [3.079, 3.403, 22.544], [1.328, 2.108, 22.171], [7.116, 6.379, 11.656], [5.772, 4.288, 13.747], [3.3, 0.27, 15.428], [5.733, 10.258, 13.797], [8.733, 4.878, 16.734], [3.578, 8.126, 13.44], [8.166, 3.471, 14.249], [7.533, 2.73, 16.768], [2.735, 4.781, 14.592], [9.467, 0.75, 14.931], [7.12, 8.707, 16.913], [1.071, 8.089, 15.539]]}, "run_times": ["melt and quench of 2 cells with the learned potential PET-MAD, 64 runs (156 atoms): 2,020 to 5,730 s each on 4 vCPUs (AMD EPYC, Intel Xeon).", "r²SCAN relaxation, 128 runs (156 atoms): 102 to 724 s each on 16 vCPUs (AMD EPYC, Intel Xeon).", "HSE06 single point, 4 runs (156 atoms): 364 to 575 s each on 16 vCPUs (AMD EPYC)."]}